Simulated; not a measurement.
{"formula": "Ca2Au2Al", "space_group": "C2/c", "property": "orbital make-up of the electronic states", "method": {"name": "r²SCAN, with Löwdin's projections of the states", "program": "our DFT code", "known_error": "In our tests on 61 crystals, our DFT code and VASP agreed within 0.05 eV on a centre and 1 point on a share nine times in ten, but another choice of orbitals often changes a share by 10 to 60% of itself, and typically moves a centre by 0.1 eV, or by 0.3 for an early metal's d and 0.7 for a metal's p."}, "notes": ["Our DFT code projects the states on free atoms' orbitals, made orthogonal by Löwdin's method, and our own script averages over energy, so counts and shares are approximate.", "A shell's centre is the mean energy of the middle 80% of its filled states, over all its element's atoms, and its marks are the means around their 10% and 90% points. Its count includes its share of the bonds, so a formally empty shell has one too.", "Energies are from the Fermi level, and states are counted down to −12 eV, or −17 for Al 3p. A shell may have gaps between its marks, so its centre is a mean and needn't be a level. Weight in a distant band can pull a mark far out, and the centre too.", "Densities of states are of both spins, and are converged to about 5%, except beside narrow peaks and in dips. Those at the Fermi level are averaged over about 0.1 eV, so beside a steep edge they take in its tail.", "The rest of the states lies in shells that aren't named, such as most elements' outer s, or in no orbital, as between the atoms. Most metals' empty p shells aren't projected on, so their neighbours' counts and shares take in part of that weight.", "The empty d shell of Ca is projected on for the shares, and not for the counts.", "The d shell of Ca is wide enough to take in part of the neighbours' states, so its weight at the Fermi level can be too high.", "These states are calculated without spin–orbit coupling, which would split Au 5d."], "values": {"filled_shells": {"Au 5d": {"electrons_per_atom": 9.7, "centre_eV": -5.11, "lower_mark_eV": -6.0, "upper_mark_eV": -4.1}, "Al 3p": {"electrons_per_atom": 3.0, "centre_eV": -2.49, "lower_mark_eV": -6.0, "upper_mark_eV": -0.3}}, "states_at_the_fermi_level_per_eV_per_atom": 0.54, "mean_states_per_eV_per_atom_in_ranges_from_the_fermi_level": {"−1.5 to 0 eV": 0.42, "−0.3 to 0 eV": 0.54, "0 to 0.3 eV": 0.51, "0 to 1.5 eV": 0.59}, "shares_at_the_fermi_level_percent": {"Ca 3d": 34, "Al 3p": 32, "Au 5d": 7, "the rest": 27}, "states_at_the_fermi_level_per_eV_per_atom_of_its_element": {"Ca 3d": 0.45, "Au 5d": 0.095, "Al 3p": 0.85}}, "structure": {"cell": {"a": 10.332, "b": 5.834, "c": 7.942, "beta": 103.21}, "sites": [["Ca", "8f", 0.1514, 0.1324, 0.1513], ["Au", "8f", 0.1284, 0.3616, 0.5018], ["Al", "4e", 0, 0.6287, 0.25]], "relaxed_in": "r²SCAN", "starting_structure": "a calculated one, made by putting other elements into a structure from the Materials Project or the Crystallography Open Database and relaxing it with the learned potential PET-OMat"}, "ground_state": {"method": "r²SCAN", "program": "our DFT code", "energy_above_hull_meV_per_atom": 53, "magnetic_order": "none"}, "notes_on_the_results": {"notes": ["Within 1.5 eV of the Fermi level the density of states, per eV and atom and averaged over about 0.1 eV, is highest (0.79) at +1.10 eV. Within 1.5 eV of the Fermi level it is lowest (0.34) at −0.90 eV.", "The remaining notes are on the crystal's structure and ground state.", "Another structure of this formula, one from Alexandria in space group C2/m, lies 9 meV per atom below the crystal."]}, "run_times": {"this_property": ["Our DFT code, r²SCAN single point with density of states, 2 runs (10 atoms, 245 k-points, 1,521-point k-mesh for the density of states): 36 to 38 s each on 16 vCPUs (AMD EPYC).", "Of these, the runs added for the analysis of the shells (methods run: r²SCAN) used 9.6 vCPU-minutes.", "Of these, the runs added for the analysis of the Fermi level (methods run: r²SCAN) used 10 vCPU-minutes.", "A calculation may also rest on runs that weren't added for it."]}}